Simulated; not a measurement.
{"series": "Loss of OH from Sn(OH)ₙ(NMe2)₄₋ₙ as a radical, in the gas", "what_changes": "the number of OH ligands, n", "about": "These values are gathered from the members' own records, and the series may have further members that aren't given here. A pair of members is compared in the methods that have both. The methods disagree on it if two put it in opposite orders, each by more than any stated margin, and it's otherwise too close to tell if one is within that margin. Signs are counted likewise. A percentage is null where the mean size is within the margin. Agreement between methods doesn't show that they're right.", "quantities": [{"quantity": "the reaction's enthalpy at 298 K, in kJ/mol", "methods_and_checks": ["Single points, in Gaussian bases, on PBE0-D3(BJ) structures, with shared vibrational and spin–orbit terms. CCSD(T) is in a triple-zeta basis, with MP2's correction to quadruple zeta. A member may never have been made. The check that follows covers only the members that are marked as within it. On 36 measured main-group bond enthalpies (nearly all to H, halogens or alkyls, and none of them to Ga or In), ωB97M-V is off by a mean of 10 kJ/mol (3.1%), and passes the marks that were set beforehand."], "members": [{"member": "Sn(NMe2)3(OH)", "ωB97M-V": 364.5, "PBE0-D3(BJ)": 338.9, "r²SCAN-D4": 322.1, "ωB97M(2)": 368.5, "CCSD(T)": 364.4}, {"member": "Sn(NMe2)(OH)3", "note": "The DFT code warned of Sn(NMe2)(OH)2 in CCSD(T) (large singles, reference not lowest), so that method's value is less sure.", "ωB97M-V": 358.9, "PBE0-D3(BJ)": 334.7, "r²SCAN-D4": 321.7, "ωB97M(2)": 366.2, "CCSD(T)": 365.0}, {"member": "Sn(OH)4", "ωB97M-V": 368.4, "PBE0-D3(BJ)": 354.4, "r²SCAN-D4": 350.7, "ωB97M(2)": 377.0, "CCSD(T)": 377.7}], "agreement": {"margin": 4.0, "all methods": {"on_each_member's_sign": {"agree": 3, "disagree": 0}, "on_each_pair's_order": {"agree": 1, "disagree": 0, "too_close_to_tell": 2}}, "PBE0-D3(BJ) against ωB97M-V": {"on_each_member's_sign": {"agree": 3, "disagree": 0}, "on_each_pair's_order": {"agree": 2, "disagree": 0, "too_close_to_tell": 1}, "mean_difference": -21.3, "mean_absolute_difference_as_percent_of_the_mean_size": 5.8, "mean_absolute_difference_in_changes_between_members_as_percent_of_their_mean_size": 122.1}, "r²SCAN-D4 against ωB97M-V": {"on_each_member's_sign": {"agree": 3, "disagree": 0}, "on_each_pair's_order": {"agree": 1, "disagree": 0, "too_close_to_tell": 2}, "mean_difference": -32.4, "mean_absolute_difference_as_percent_of_the_mean_size": 8.9, "mean_absolute_difference_in_changes_between_members_as_percent_of_their_mean_size": 260.0}, "ωB97M(2) against ωB97M-V": {"on_each_member's_sign": {"agree": 3, "disagree": 0}, "on_each_pair's_order": {"agree": 1, "disagree": 0, "too_close_to_tell": 2}, "mean_difference": 6.63, "mean_absolute_difference_as_percent_of_the_mean_size": 1.8, "mean_absolute_difference_in_changes_between_members_as_percent_of_their_mean_size": 48.4}, "CCSD(T) against ωB97M-V": {"on_each_member's_sign": {"agree": 3, "disagree": 0}, "on_each_pair's_order": {"agree": 1, "disagree": 0, "too_close_to_tell": 2}, "mean_difference": 5.1, "mean_absolute_difference_as_percent_of_the_mean_size": 1.4, "mean_absolute_difference_in_changes_between_members_as_percent_of_their_mean_size": 98.9}}}, {"quantity": "the length of the bond that breaks, in Å", "methods_and_checks": ["Relaxed in PBE0-D3(BJ), in the DFT code. On 33 measured gas-phase bond lengths, PBE0-D3(BJ) is off by a mean of 0.009 Å (0.5%), and passes the marks that were set beforehand."], "members": [{"member": "Sn(NMe2)3(OH)", "PBE0-D3(BJ)": 1.973}, {"member": "Sn(NMe2)(OH)3", "PBE0-D3(BJ)": 1.958}, {"member": "Sn(OH)4", "PBE0-D3(BJ)": 1.945}]}]}